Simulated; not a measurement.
{"formula": "Th2Ga", "space_group": "I4/mcm", "property": "relaxed structure and formation energy", "method": {"name": "r²SCAN", "program": "our DFT code", "known_error": "On alloys and other crystals with few anions or none in our tests, it missed measured formation enthalpies by 0.05 eV per atom and volumes by 1.5% on average. Its competing phases and elements may have used one too. Put on one zero, their energies agreed within 0.13 meV per atom in nine of ten, but about one magnetic run in fifty ended in another state."}, "notes": ["A learned potential took the relaxation's first steps, and DFT finished it. No distortion of lower symmetry was looked for, except any that an order of spins or orbitals brings, so the crystal may be unstable against one.", "The values with spin–orbit coupling rest on a further run, with no atom moved. All the others leave it out. In our tests on ThN and ThTe, the coupling raised the formation energy by 0.01 eV per atom in our DFT code, but by 0.06 and 0.03 in VASP.", "The hull is built from a list of measured and predicted phases of these elements, in the same method. Most of those were relaxed by a learned potential and then loosely by DFT, which in a few left the potential's cell as it was.", "In our tests the cohesive energies of Th to Cm missed by up to 1 eV per atom.", "The states at the Fermi level are averaged over about 0.1 eV.", "The formation energy is relative to fcc Th and α-Ga.", "Our list of phases has no other structure of this formula, so none was compared.", "Thorium has no stable isotope, so this crystal is radioactive."], "structure": {"cell": {"a": 7.546, "c": 5.848}, "sites": [["Th", "8h", 0.1585, 0.6585, 0], ["Ga", "4a", 0, 0, 0.25]], "relaxed_in": "r²SCAN", "before_relaxation": {"source": "a measured one from the Crystallography Open Database", "space_group": "I4/mcm", "cell": {"a": 7.481, "c": 5.95}, "sites": [["Th", "8h", 0.1594, 0.6594, 0], ["Ga", "4a", 0, 0, 0.25]]}}, "values": {"formation_energy_eV_per_atom": -0.41, "energy_above_hull_meV_per_atom": 0, "cohesive_energy_eV_per_atom": 5.32, "band_gap_eV": 0.0, "states_at_fermi_level_per_eV_per_atom": 0.88, "unenhanced_sommerfeld_coefficient_mJ_per_K2_per_mol_of_atoms": 2.07, "density_g_per_cm3": 10.65, "volume_Å3_per_atom": 27.75, "magnetic_order": "none", "formation_energy_with_spin_orbit_eV_per_atom": -0.425, "band_gap_with_spin_orbit_eV": 0.0, "states_at_fermi_level_with_spin_orbit_per_eV_per_atom": 0.87, "dimensions_of_bonding": 3, "is_polar": false, "nearest_neighbours_Å": {"Ga–Ga": 2.92, "Th–Ga": 3.2}, "neighbours": {"Th": "4 Ga at 3.20 Å and 11 Th at 3.38 to 4.02 Å", "Ga": "2 Ga at 2.92 Å and 8 Th at 3.20 Å"}, "lowest_mixture_of_other_formulas": [{"formula": "ThGa", "space_group": "Pnma", "share_of_atoms": 0.667, "formation_energy_eV_per_atom": -0.602, "structure_is_from": "the Materials Project"}, {"formula": "Th", "share_of_atoms": 0.333}], "energy_above_that_mixture_meV_per_atom": -9}, "measured": ["Measured at an unlisted temperature: a = 7.481 Å and c = 5.950 Å (Havinga et al., Journal of the Less-Common Metals 27, 169, 1972; COD 1524527). The relaxed volume is the same. In the measured cell, the relaxed fractional coordinates put every atom within 0.01 Å of its measured place.", "Measured: volume 27.75 Å³/atom (diffraction)."], "notes_on_the_results": {"notes": ["The relaxed crystal is itself among the listed phases, one from the Materials Project, and the Materials Project or the COD lists a sample in its space group.", "No lower state came from starting with parallel or opposed spins."]}, "run_times": {"relaxation_and_ground_state": ["Our DFT code, r²SCAN single point, 11 runs: from 10 s (6 atoms, 192 k-points, light settings) to 56 s (12 atoms, 96 k-points, spin-polarised, light settings) on 4 vCPUs, summing to 4.5 min.", "Our DFT code, r²SCAN relaxation (6 atoms, 256 k-points, 6 steps): 21 s on 4 vCPUs (AMD EPYC).", "Our DFT code, r²SCAN single point with band energies (6 atoms, 256 k-points, bands at 146 k-points): 39 s on 4 vCPUs (Intel Xeon).", "Our DFT code, r²SCAN single point with density of states (6 atoms, 5×5×5 k-mesh, 10×10×10 k-mesh for the density of states): 25 s on 4 vCPUs (Intel Xeon).", "Our DFT code, r²SCAN+SOC single point with density of states (6 atoms, 5×5×5 k-mesh, 10×10×10 k-mesh for the density of states): 13 s on 16 vCPUs (AMD EPYC).", "Together these used 27 vCPU-minutes."]}}